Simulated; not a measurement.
{"formula": "Co2FeGe", "space_group": "Fm-3m", "property": "dilute substitutional solute", "of": {"solute": "Ag"}, "method": {"name": "r²SCAN supercell, relaxed in a fixed cell and corrected for its strain", "program": "dft", "known_error": "In pure non-magnetic metals, plain r²SCAN missed 22 measured heats of solution by 0.13 eV on average and up to 0.5, 32 changes of volume by 0.6 Å³ and up to 3.8, with transition metals' the worst, and 18 bindings with a vacancy by 0.07 eV and up to 0.2, and all three heats at saturation were 0.3 to 0.7 eV too high; no compound was checked; no magnet was checked in this functional."}, "notes": ["One atom of Ag took the place of one of Fe or Ge or Co in a ferromagnetic supercell of 64 atoms that repeats every 9.9 Å, and the atoms were relaxed in the fixed cell. Each of three unlike sites was calculated.", "The remaining notes are on the crystal's structure and ground state.", "r²SCAN can give a metal moments that are too large, or that the real one lacks, and can choose the wrong order."], "values": {"replaces": "Fe", "heat_of_solution_from_its_element_eV": 1.33, "chemical_potential_of_the_replaced_atom_for_that_heat_from_its_element_eV": -0.61, "heat_of_solution_at_saturation_eV": 1.33, "change_of_volume_Å3_per_solute_atom": 2.3}, "structure": {"cell": {"a": 5.703}, "sites": [["Co", "8c", 0.25, 0.25, 0.25], ["Fe", "4a", 0, 0, 0], ["Ge", "4b", 0.5, 0.5, 0.5]], "relaxed_in": "r²SCAN", "starting_structure": "a calculated one from the Materials Project"}, "ground_state": {"method": "r²SCAN", "program": "dft", "energy_above_hull_meV_per_atom": 0, "magnetic_order": "ferromagnetic"}, "notes_on_the_results": {"notes": ["Its heat of solution on Fe is 1.33 eV, counted from fcc Ag (space group Fm-3m). That is for the growth of the host that favours the solute most, with a chemical potential, counted from the element at 0 K, of −0.61 eV for Fe, in equilibrium with elemental Co and solid CoGe (structure by analogy). The heat would be 1.35 eV on Ge and 2.29 eV on Co, in the growth that favours each. So those differences needn't be site preferences. The Ag prefers the site of Fe to that of Ge by 0.21 eV where the host is grown poorest in Fe, the site of Ge to that of Fe by 0.16 eV where it is poorest in Ge, and the site of Ge to that of Fe by 0.10 eV where it is poorest in Co. None of the compounds of Ag that were calculated would form first in that growth, so the heat at saturation is the same. The higher the heat at saturation, the less dissolves.", "With the Ag on Fe, relaxing moves the nearest atoms: 8 Co by 0.11 Å outwards; 6 Ge by 0.01 Å inwards. The Ag stays on the site, and as nearest neighbours has 8 Co at 2.58 Å and 6 Ge at 2.84 Å. By the cell's stress and the host's bulk modulus, each atom of Ag would swell the crystal by 2.3 Å³, or 20% of a mean atom's volume. The Ag has next to no moment. It changes the crystal's net moment by −7.00 μB.", "On Ge the Ag would change the volume by +0.8 Å³, and has 8 Co at 2.55 Å and 6 Fe at 2.82 Å. On Co it would change the volume by +8.2 Å³, and has 4 Fe at 2.54 Å, 4 Ge at 2.55 Å and 6 Co at 2.87 Å.", "No site between the atoms was calculated. Each cell was relaxed again after the Ag had been pushed 0.3 Å off its place, so that no symmetry could hold it. That gained no more than 0.02 eV. A lower form may still have been missed. Zero-point motion and the entropy of vibrations are left out."]}, "run_times": {"this_property": ["Choice of a supercell: 4 s on 16 vCPUs (AMD EPYC).", "r²SCAN single point (4 atoms, 3,456 k-points, spin-polarised): 11 s on 4 vCPUs (AMD EPYC).", "r²SCAN single point, 2 runs (4 atoms, 3,456 k-points, spin-polarised): 10 s each on 4 vCPUs (AMD EPYC).", "r²SCAN single point, 9 runs (64 atoms, spin-polarised): from 20 s (3×3×3 k-mesh) to 3.1 min (6×6×6 k-mesh) on 16 vCPUs (AMD EPYC), summing to 9.3 min.", "r²SCAN relaxation in a fixed cell, 9 runs (64 atoms, 3×3×3 k-mesh, spin-polarised): from 26 s (3 steps) to 5.3 min (5 steps) on 16 vCPUs (AMD EPYC), summing to 19 min.", "Together these used 7.5 vCPU-hours.", "Its runs, timed or not, include those on the perfect crystal, but not any shared ones behind its elements' energies and its competing phases."]}}